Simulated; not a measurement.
{"formula": "TiO2", "space_group": "P4_2/mnm", "property": "point defect", "of": {"defect": "Cu on Ti's site"}, "method": {"name": "DD-RSH-CAM supercell at one k-point, with the atoms relaxed from where r²SCAN left them after a search in PBEsol, and corrected for its size, with r²SCAN's changes of energy in a larger supercell of 192 atoms", "program": "VASP 6.6.1, with our DFT code for the band gap and the permittivities, and pydefect 0.10.1 for the correction", "known_error": "Only four levels of V to Ni in semiconductors were checked, which were 0.5 eV from measured ones on average and up to 1.2; those tests had no larger supercell and no relaxation in the hybrid. This method failed a later check on 3d metals on a host atom's site, though it would have passed without the cases in Ge. It missed 4 of 13 measured levels, and we allowed at most a fifth. With each missed one put at a band edge, it was off by 27% of the gap on average, and a guess of mid-gap by 28%. That leaves out 32 more, which it hadn't settled or hadn't been run for. Of the 8 in hosts other than Ge it missed 1, and was off by 19%, against that guess's 23%."}, "notes": ["Where Cu has a partly filled d or f shell, its levels are less sure, since its starting structures and spins come from semilocal functionals, and a hybrid too can misplace such a shell.", "Each charge's spin was chosen at a k-point that splits degenerate levels, and in PBEsol unless another came close there, so a higher one may be the true one. Only the nearest neighbours are listed, so longer bonds may be left out.", "The remaining notes are on the crystal's structure and ground state.", "A real form can lie above another if it is made at high pressure or temperature. DFT can also misrank two forms, as r²SCAN puts rutile above anatase, and hcp Co above bcc.", "The gap in r²SCAN is typically 20 to 30% too narrow, by our tests."], "structure": {"cell": {"a": 4.597, "c": 2.954}, "sites": [["Ti", "2a", 0, 0, 0], ["O", "4f", 0.3046, 0.3046, 0]], "relaxed_in": "r²SCAN", "starting_structure": "a measured one from the Crystallography Open Database"}, "values": {"host_band_gap_eV": 4.07, "stable_charges": [0, -1, -2], "further_charges_may_be_stable": true, "transition_levels": [{"charges": "0/-1", "above_valence_band_eV": null, "below_conduction_band_eV": null}, {"charges": "-1/-2", "above_valence_band_eV": 0.98, "below_conduction_band_eV": 3.09}], "capture_of_a_carrier": {"charge_before": -1, "captures": "electron", "zero_phonon_line_eV": 3.09, "relaxation_energy_eV": 0.99, "mean_phonon_energy_meV": 84, "huang_rhys_factor": 11.7, "classical_barrier_to_nonradiative_capture_eV": 1.12, "emission_peak_if_radiative_eV": 2.11, "emission_width_at_300_K_eV": 0.71}}, "ground_state": {"method": "r²SCAN", "program": "our DFT code", "energy_above_hull_meV_per_atom": 14, "magnetic_order": "none"}, "notes_on_the_results": {"notes": ["Charges from −1 to −3 were calculated, in a supercell of 78 atoms whose images lie 9.7 Å apart. There, at one mean-value k-point, away from Γ, VASP relaxed twelve defect structures with PBEsol, and then, with r²SCAN, the best at each charge that the defect held. A relaxation stops, often at its first step in the second functional, once it is predicted to gain under 4 meV more in the first or 8 meV in the second, and that gain is counted. One that runs out of steps may have up to 50 meV left. The size correction (after Kumagai and Oba) uses a static permittivity of over 200.", "VASP then relaxed the perfect cell and three of the defect's structures in DD-RSH-CAM, on the same lattice. The perfect cell's atoms moved by up to 0.01 Å, which gained 0.06 eV, and the defect's structures were given the same moves beforehand. The valence-band top is the perfect cell's highest level, moved by r²SCAN's step from its k-point to the true top. The gap of 4.07 eV is DD-RSH-CAM's by our DFT code on r²SCAN's structure, plus the 0.02 eV by which relaxing widened it at the cell's k-point. DD-RSH-CAM's share of exact exchange falls from 100% at short range to 14% at long range, which is the inverse of the crystal's electronic permittivity, and is half way between at 0.3 Å. Where a band edge is made of d levels whose shell isn't full, DD-RSH-CAM's gap can be far too wide: by 1 to 3 eV in the monoxides from MnO to NiO (Liu et al., 2020, J. Phys.: Condens. Matter 32, 015502). In our tests it is 0.7 eV too wide in TiO₂, whose shell is empty, and in LiCoO₂, whose cobalt has no moment, it is 6.5 eV where HSE06 gives 4.2.", "With r²SCAN, VASP also relaxed the states that are stable or nearly so in a larger supercell, of 192 atoms whose images lie 13.0 Å apart, and corrected them likewise. That changed their energies by +0.01 eV at −1, +0.07 eV at −2 and +0.14 eV at −3. DD-RSH-CAM wasn't run in that cell, and its energies at those charges are given the same changes.", "As the Fermi level rises through the gap, the defect's charge goes from 0 to −1, then −2. (0/−1) isn't settled: at a charge of 0, a further hole may well be held like the one before it, but this method can't show by how much. (−1/−2) lies 0.98 eV above the valence-band top and 3.09 eV below the conduction-band bottom. It isn't known whether the defect can turn positive.", "Counting from the valence-band top, the study from r²SCAN's energies, in HSE06's gap of 3.4 eV, has (0/−1) not settled; (−1/−2) at 1.37 eV; (−2/−3) at 2.39 eV. That puts (−1/−2) 2.01 eV and (−2/−3) 0.99 eV below HSE06's conduction-band bottom.", "At a charge of −2, with one unpaired electron and 82% of the atoms' spin on one Cu, it has 6 O at 2.02 to 2.11 Å, where Ti had 6 O at 1.94 to 1.99 Å. At a charge of −1, with two unpaired electrons and 61% of the atoms' spin on one Cu, it has 6 O at 1.98 Å, where Ti had 6 O at 1.94 to 1.99 Å.", "The defect's own relaxation in DD-RSH-CAM gained 0.01 eV at −1, 0.11 eV at −2 and 0.28 eV at −3.", "At a charge of −1 the defect can capture an electron from the conduction-band bottom, which frees 3.09 eV. The atoms then move, by 1.2 amu^½ Å in mass-weighted distance, and give 0.99 eV to phonons, so the emission peaks at 2.11 eV. Of that relaxation, 0.32 eV is the correction for the cell's size, mostly for the ions' polarisation beyond it. The motion and its forces are only those within the cell. By the forces that set off that motion, the phonons' mean energy is 84 meV, and so the Huang–Rhys factor is 12. That makes the band 0.68 eV wide at half its height in the cold, and 0.71 eV at 300 K. The two states' parabolas cross 1.1 eV up, which is the classical barrier to capture without light. Any error in DD-RSH-CAM's gap passes into these energies. Stiff modes rule the phonons' mean energy, so the Huang–Rhys factor is a lower bound. This isn't the light of a transition within Cu's own d or f shells, which wasn't calculated. This hybrid's light wasn't checked against measurement.", "The functionals r²SCAN, HSE06 and DD-RSH-CAM agree that this defect can turn negative (an acceptor level), but not on its charges: in r²SCAN and HSE06 it is stable at a charge of 0, −1, −2 and −3; in DD-RSH-CAM at 0, −1 and −2. A level counts here however deep it is, and needn't dope the crystal. Further charges may be stable in each. Of the levels that can be compared, (−1/−2) differs most: r²SCAN, HSE06 and DD-RSH-CAM put it 41%, 28% and 24% of the way up their gaps, and differ by 17% of the gap. Levels that aren't settled in r²SCAN, HSE06 or DD-RSH-CAM are left out of this comparison, and the functionals may differ more on those. These results aren't independent: each hybrid starts from r²SCAN's structures and spins and tries no other charge, and r²SCAN takes HSE06's band edges.", "Across a series of dopants on Ti's site in this crystal, r²SCAN, HSE06 and DD-RSH-CAM mostly agree on the trend of the levels that all three give as values. Among 10 dopants, 41 pairs of those levels have the same charges and lie at least 5% of the gap apart in some functional, and all three put 37 of these pairs in the same order. That leaves out any level that one of them doesn't settle, on which they may agree less. On whether a dopant can turn positive, negative, both or neither anywhere in the gap, they agree for 12 of the 13 whose stable charges all three give.", "The remaining notes are on the crystal's structure and ground state.", "The crystal lies 14 meV per atom above another structure of this formula, a measured one (COD 7206075) in space group I4_1/amd."]}, "run_times": {"this_property": ["Our DFT code, r²SCAN DFPT permittivity and Born charges with their ground state (6 atoms, 216 k-points, further k-points of its own for the field's response): 11 s on 4 vCPUs (AMD EPYC).", "Our DFT code, RPA@r²SCAN dielectric matrix at one q-point with its ground state (6 atoms, 8 k-points, 560 empty bands, 150 eV screening cutoff): 6 s on 4 vCPUs (AMD EPYC).", "Our DFT code, DD-RSH-CAM single point (6 atoms, 200 k-points): 11 s on 16 vCPUs (AMD EPYC).", "Our DFT code, DD-RSH-CAM's screened stand-in single point with band energies (6 atoms, 200 k-points, bands at 3 k-points): 23 s on 16 vCPUs (AMD EPYC).", "Our DFT code, r²SCAN single point (6 atoms, 144 k-points): 5 s on 4 vCPUs (AMD EPYC).", "Our DFT code, HSE06 single point with band energies (6 atoms, 200 k-points, bands at 3 k-points): 17 s on 16 vCPUs (AMD EPYC).", "Our DFT code, r²SCAN single point with band energies (6 atoms, 490 k-points, bands at 4 k-points): 9 s on 4 vCPUs (Intel Xeon).", "Our DFT code, r²SCAN DFPT Γ-point phonons, permittivity and Born charges with their ground state (6 atoms, 216 k-points, further k-points of its own for the field's response): 23 s on 4 vCPUs (AMD EPYC).", "Our DFT code, r²SCAN DFPT Γ-point phonons with their ground state (6 atoms, 882 k-points): 14 s on 16 vCPUs (AMD EPYC).", "pydefect, finite-size charge corrections, 23 runs: 1 to 3 s each on 4 vCPUs, summing to 55 s.", "Its runs, timed or not, include those on the perfect crystal, and the semilocal search for the defect's structures."]}}